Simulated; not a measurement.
{"formula": "NbW2Se4S2", "space_group": "R3m", "property": "relaxed structure and formation energy", "method": {"name": "r²SCAN+rVV10", "program": "our DFT code", "known_error": "On layered crystals in our tests, it missed measured formation enthalpies by 0.08 eV per atom and volumes by 1.9% on average. Its competing phases and elements may have used any of our builds. Put on one zero, their energies agreed within 0.13 meV per atom in nine of ten, but about one magnetic run in fifty ended in another state."}, "notes": ["A learned potential took the relaxation's first steps, and DFT finished it. No distortion of lower symmetry was looked for, except any that an order of spins or orbitals brings, so the crystal may be unstable against one.", "The values with spin–orbit coupling rest on a further run, with no atom moved and the spins started along c. All the others leave it out. In our tests on six compounds, our DFT code and VASP differed by 0.01 eV per atom on average in the coupling's effect on the formation energy.", "The hull is built from a list of measured and predicted phases of these elements, in the same method. Most of those were relaxed by a learned potential and then loosely by DFT, which in a few left the potential's cell as it was.", "In our tests the cohesive energies of 22 transition metals missed by 0.4 eV per atom on average, and a compound carries its elements' errors in proportion.", "The states at the Fermi level are averaged over about 0.1 eV.", "A label such as W1 counts that element's sites, in the structure's order.", "The formation energy is relative to bcc Nb, bcc W, trigonal Se and orthorhombic S₈.", "Our list of phases has no other structure of this formula, so none was compared."], "caution": "Some of these results are doubtful; see the notes after them.", "structure": {"cell": {"a": 3.316, "c": 57.546}, "sites": [["Nb", "3a", 0, 0, 0], ["W", "3a", 0, 0, 0.2232], ["W", "3a", 0, 0, 0.7766], ["Se", "3a", 0, 0, 0.0811], ["Se", "3a", 0, 0, 0.1387], ["Se", "3a", 0, 0, 0.8611], ["Se", "3a", 0, 0, 0.9187], ["S", "3a", 0, 0, 0.3061], ["S", "3a", 0, 0, 0.3606]], "relaxed_in": "r²SCAN+rVV10", "before_relaxation": {"source": "a calculated one from the Alexandria database", "space_group": "P3m1", "cell": {"a": 3.336, "c": 21.356}, "sites": [["Nb", "1a", 0, 0, 0], ["W", "1a", 0, 0, 0.3452], ["W", "1b", "1/3", "2/3", 0.6806], ["Se", "1a", 0, 0, 0.602], ["Se", "1a", 0, 0, 0.7592], ["Se", "1b", "1/3", "2/3", 0.2666], ["Se", "1b", "1/3", "2/3", 0.4237], ["S", "1b", "1/3", "2/3", 0.0737], ["S", "1b", "1/3", "2/3", 0.9263]]}}, "values": {"formation_energy_eV_per_atom": -0.819, "energy_above_hull_meV_per_atom": 28, "cohesive_energy_eV_per_atom": 5.32, "band_gap_eV": 0.0, "states_at_fermi_level_per_eV_per_atom": 0.29, "unenhanced_sommerfeld_coefficient_mJ_per_K2_per_mol_of_atoms": 0.69, "density_g_per_cm3": 7.64, "volume_Å3_per_atom": 20.3, "magnetic_order": "antiferromagnetic", "kind_of_order_is_decided_in_this_method": false, "net_moment_μB_per_formula_unit": 0.0, "formation_energy_with_spin_orbit_eV_per_atom": -0.804, "band_gap_with_spin_orbit_eV": 0.0, "states_at_fermi_level_with_spin_orbit_per_eV_per_atom": 0.3, "dimensions_of_bonding": 2, "is_polar": true, "nearest_neighbours_Å": {"Nb–S": 2.47, "W–Se": 2.53}, "neighbours": {"Nb": "6 S at 2.47 Å and 6 Nb at 3.32 Å [NbS₆ trigonal prism]", "W1 and W2": "6 Se at 2.53 Å and 6 W at 3.32 Å [WSe₆ trigonal prism]", "Se1, Se2, Se3 and Se4": "3 W at 2.53 Å", "S1 and S2": "3 Nb at 2.47 Å"}, "lowest_mixture_of_other_formulas": [{"formula": "NbSe2", "space_group": "P6_3/mmc", "share_of_atoms": 0.333, "formation_energy_eV_per_atom": -1.009, "structure_is_from": "the Materials Project"}, {"formula": "WS2", "space_group": "P6_3/mmc", "share_of_atoms": 0.333, "formation_energy_eV_per_atom": -0.916, "structure_is_from": "the Materials Project"}, {"formula": "WSe2", "space_group": "P6_3/mmc", "share_of_atoms": 0.333, "formation_energy_eV_per_atom": -0.614, "structure_is_from": "the Materials Project"}], "energy_above_that_mixture_meV_per_atom": 28}, "notes_on_the_results": {"notes": ["The crystal's relaxation began in space group P3m1 with 9 atoms in the primitive cell, and didn't keep that symmetry.", "Through its 6 S, Nb shares edges with 6 Nb. Through its 6 Se, each W shares edges with 6 W.", "The strongest bonds, judged by their lengths, form layers, and the shortest contact between those is Se–S at 3.64 Å.", "The magnetic order is undecided, since the lowest states are too close to rank with confidence. DFT often gives a metal weak moments that the real one lacks, so this one's may not be real.", "The starting structure's symmetry leaves electrons in a partly filled degenerate level, so strains that split it were tried too, and led to this state.", "Its electrons could fill whole bands, but these overlap the next by at least 0.78 eV."]}, "run_times": {"relaxation_and_ground_state": ["The learned potential PET-MAD, first guess at the structure, which DFT may not use (9 atoms): 14 s on 4 vCPUs (AMD EPYC).", "Our DFT code, r²SCAN+rVV10 single point, 9 runs (9 atoms): from 10 s (98 k-points, spin-polarised) to 33 s (216 k-points, spin-polarised, light settings) on 4 vCPUs (AMD EPYC), summing to 2.9 min.", "Our DFT code, r²SCAN+rVV10 single point, 19 runs (spin-polarised): from 7 s (9 atoms, 242 k-points, light settings) to 73 s (18 atoms, 288 k-points) on 16 vCPUs (AMD EPYC), summing to 7.3 min.", "Our DFT code, r²SCAN+rVV10 relaxation, 8 runs (spin-polarised): from 16 s (18 atoms, 121 k-points, 2 steps) to 65 s (9 atoms, 192 k-points, 11 steps) on 16 vCPUs (AMD EPYC), summing to 4.4 min.", "Our DFT code, r²SCAN+rVV10 single point (36 atoms, 72 k-points, spin-polarised, light settings): 2.7 min on 16 vCPUs (AMD EPYC).", "Our DFT code, r²SCAN+rVV10 single point with band energies (18 atoms, 288 k-points, bands at 179 k-points, spin-polarised): 2.6 min on 16 vCPUs (AMD EPYC).", "Our DFT code, r²SCAN+rVV10 single point with density of states (18 atoms, 75 k-points, 600-point k-mesh for the density of states, spin-polarised): 68 s on 16 vCPUs (AMD EPYC).", "Our DFT code, r²SCAN+rVV10+SOC single point with density of states (18 atoms, 75 k-points, 600-point k-mesh for the density of states): 4.2 min on 16 vCPUs (AMD EPYC).", "Together these used 6.1 vCPU-hours."]}}